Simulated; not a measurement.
{"formula": "Pd2Sn", "space_group": "Pnma", "property": "core-level shift in X-ray photoemission", "of": {"line": "Pd 3d", "reference": "palladium, in space group 225"}, "method": {"name": "r²SCAN without spin–orbit coupling, with a core electron lifted to the Fermi level on one atom in a supercell of 48 atoms, and the valence electrons relaxed (ΔSCF). Our own script subtracts the reference crystal's result", "program": "VASP 6.6.1", "known_error": "In our tests on 43 lines of metals it missed the measured shifts by 0.3 eV on average, and Pd's and Pt's in intermetallics were about 0.6 too high."}, "notes": ["The sites of Pd are numbered as the structure lists them, and a value without a site is the mean over its atoms.", "A positive shift is a higher binding energy than the reference's. The initial-state part is from the level's depth in the ground state, and the screening part is positive where the hole is screened less well than in the reference. Satellites, vibrations and surfaces are left out.", "The level's depth is from the crystal's own cell, and the screening part from two runs of the supercell with the same settings, with the hole and without. There the hole's atom is a species of its own, and the others may have softer PAW files.", "The reference was calculated at its measured structure."], "structure": {"cell": {"a": 5.701, "b": 4.335, "c": 8.16}, "sites": [["Pd", "4c", 0.0479, 0.25, 0.2079], ["Pd", "4c", 0.1718, 0.25, 0.5603], ["Sn", "4c", 0.205, 0.25, 0.8881]], "relaxed_in": "r²SCAN", "starting_structure": "a calculated one from the Materials Project"}, "values": {"binding_energy_from_the_fermi_level_eV": 336.36, "binding_energy_shift_eV": 1.28, "initial_state_part_eV": 0.57, "screening_part_eV": 0.71, "binding_energy_from_the_fermi_level_by_site_eV": {"Pd1": 336.26, "Pd2": 336.47}, "binding_energy_shift_by_site_eV": {"Pd1": 1.18, "Pd2": 1.39}, "initial_state_part_by_site_eV": {"Pd1": 0.48, "Pd2": 0.67}, "screening_part_by_site_eV": {"Pd1": 0.7, "Pd2": 0.72}, "counted_from": "the Fermi level", "reference_counted_from": "the Fermi level"}, "ground_state": {"method": "r²SCAN", "program": "our DFT code", "energy_above_hull_meV_per_atom": 0, "magnetic_order": "none"}, "run_times": {"this_property": ["VASP, r²SCAN ground state with its core levels, 2 runs: 15 s (1 atom, 24×24×24 k-mesh) and 7.0 min (12 atoms, 450 k-points) on 16 vCPUs (AMD EPYC).", "VASP, r²SCAN ΔSCF core-level binding energy from a ground state and a core-hole run, 3 runs: from 4.9 min (27 atoms, 4×4×4 k-mesh) to 22 min (48 atoms, 32 k-points) on 16 vCPUs (AMD EPYC), summing to 47 min.", "Together these used 14 vCPU-hours.", "Its runs, timed or not, include those on its reference."]}}